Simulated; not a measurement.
{"formula": "YF3", "space_group": "P6_3/m", "property": "point defect", "of": {"defect": "O on F's site"}, "method": {"name": "HSE06 supercell at one k-point, with the atoms held where r²SCAN left them after a search in PBEsol, and corrected for its size", "program": "VASP 6.6.1, with our DFT code for the band gap and the permittivities, and pydefect 0.10.1 for the correction"}, "notes": ["Charges from +3 to −1 were calculated, in a supercell of 72 atoms whose images lie 10.2 Å apart. There, at one mean-value k-point, away from Γ, VASP relaxed 16 defect structures with PBEsol, and then, with r²SCAN, the best at each charge that the defect held. A relaxation stops, often at its first step in the second functional, once it is predicted to gain under 4 meV more in the first or 8 meV in the second, and that gain is counted. One that runs out of steps may have up to 50 meV left. The size correction (after Kumagai and Oba) uses a static permittivity of 6.4 to 9.0 by axis.", "The remaining notes are on the crystal's structure and ground state.", "The gap of a halide in r²SCAN is typically 25 to 35% too narrow, by our tests."], "caution": "Some of these results are doubtful; see the notes after them.", "values": {"host_band_gap_eV": 10.43, "stable_charges": [2, 1, 0, -1], "transition_levels": [{"charges": "+2/+1", "above_valence_band_eV": 1.38, "below_conduction_band_eV": 9.05}, {"charges": "+1/0", "above_valence_band_eV": 1.92, "below_conduction_band_eV": 8.51}, {"charges": "0/-1", "above_valence_band_eV": 4.23, "below_conduction_band_eV": 6.2}]}, "structure": {"cell": {"a": 5.872, "c": 3.576}, "sites": [["Y", "2c", "1/3", "2/3", 0.25], ["F", "6h", 0.4053, 0.0855, 0.25]], "relaxed_in": "r²SCAN", "starting_structure": "a calculated one from the Open Quantum Materials Database"}, "ground_state": {"method": "r²SCAN", "program": "our DFT code", "energy_above_hull_meV_per_atom": 18, "magnetic_order": "none"}, "notes_on_the_results": {"notes": ["VASP then ran HSE06 on five of the defect's structures and on the perfect cell, with the atoms held. Those are the states that were stable in r²SCAN or might become so, and the hybrid hasn't tested any other charge. The valence-band top is the perfect cell's highest level, moved by r²SCAN's step from its k-point to the true top, and the gap of 10.4 eV is HSE06's by our DFT code.", "As the Fermi level rises through the gap, the defect's charge goes from +2 to +1, then 0, then −1. (+2/+1) lies 1.38 eV above the valence-band top and 9.05 eV below the conduction-band bottom. (+1/0) lies 1.92 eV above the valence-band top and 8.51 eV below the conduction-band bottom. (0/−1) lies 4.23 eV above the valence-band top and 6.20 eV below the conduction-band bottom.", "Counting from the valence-band top, the study from r²SCAN's energies, in the same gap, has (+2/+1) at 1.31 eV; (+1/0) at 1.75 eV; (0/−1) at 4.18 eV.", "At a charge of −1, it has 3 Y at 2.13 to 2.17 Å and 4 F at 2.59 to 2.65 Å, where F had 3 Y at 2.28 to 2.33 Å and 4 F at 2.56 to 2.59 Å. At a charge of 0, with one unpaired electron and 91% of the atoms' spin on one O, it has 3 Y at 2.31 to 2.34 Å and 4 F at 2.52 to 2.64 Å, where F had 3 Y at 2.28 to 2.33 Å and 4 F at 2.56 to 2.59 Å. At a charge of +1, it has 3 F at 1.53 to 2.65 Å and 2 Y at 2.31 to 2.36 Å, where F had 3 Y at 2.28 to 2.33 Å and 4 F at 2.56 to 2.59 Å (of which 1 Y is now 2.76 Å away and 1 F is now 2.83 Å away), and lies 0.6 Å off the site. At a charge of +2, with one unpaired electron and 72% of the atoms' spin on one O, it has 3 F at 1.35 to 2.73 Å and 1 Y at 2.52 Å, where F had 3 Y at 2.28 to 2.33 Å and 4 F at 2.56 to 2.59 Å (of which 2 Y are now 2.57 to 3.80 Å away and 1 F is now 3.76 Å away), and lies 2.2 Å off the site, and one F atom has moved 1.4 Å away from the defect's site.", "At a charge of +3, HSE06 leaves a force of 1.6 eV/Å, net of any in the perfect cell, on an atom of a localised state that misses being stable by 0.38 eV, so that state might gain up to some tenths of an eV by relaxing.", "At a charge of +2 it has moved so far that it is really an interstitial beside a vacancy. Only the nearest neighbours are listed, so longer bonds may be left out.", "In the study in r²SCAN, the last hole at a charge of +2 and +1 is bound hardly more deeply, if at all, than one that traps itself in the perfect crystal, which gains 1.77 eV with its self-interaction avoided. So it may belong or pass to the host, and those charges may not be stable. HSE06 often makes so wide a gap too narrow, by a few tenths of an eV or, in the widest, by over 2 eV, so levels may lie further from one edge or both than is given, and one just inside the true gap may be missed.", "The remaining notes are on the crystal's structure and ground state.", "The crystal lies 18 meV per atom above another structure of this formula, a measured one (COD 4124705) in space group Pnma."], "on_the_method": {"known_error": "Only two deep acceptors' levels were checked, which were 0.06 and 0.13 eV deeper than measured."}}, "run_times": {"this_property": ["Our DFT code, r²SCAN single point (8 atoms, 112 k-points): 5 s on 4 vCPUs (AMD EPYC).", "Our DFT code, HSE06 single point with band energies (8 atoms, 96 k-points, bands at 1 k-point): 14 s on 16 vCPUs (AMD EPYC).", "Our DFT code, r²SCAN single point with band energies (8 atoms, 200 k-points, bands at 4 k-points): 6 s on 4 vCPUs (AMD EPYC).", "Our DFT code, r²SCAN DFPT Γ-point phonons, permittivity and Born charges with their ground state (8 atoms, 112 k-points, further k-points of its own for the field's response): 13 s on 16 vCPUs (AMD EPYC).", "pydefect, finite-size charge corrections, 21 runs: 2 to 4 s each on 4 vCPUs, summing to 55 s.", "Its runs, timed or not, include those on the perfect crystal, and the semilocal search for the defect's structures."]}}